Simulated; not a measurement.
{"formula": "CsNO3", "space_group": "P3_1", "property": "relaxed structure and ground state", "method": {"name": "vdW-DF3-opt2", "program": "VASP 6.6.1", "in_general": "The crystal is relaxed with density functional theory in VASP, a plane-wave PAW code, using vdW-DF3-opt2, a nonlocal van der Waals functional, with spin. DFT starts from a learned potential's guess (PET-MAD or PET-OMat) where that lies near the starting structure, and from the starting structure too where the guess goes far. A few collinear magnetic orders are tried wherever a moment survives, and the relaxation keeps the starting symmetry unless such an order lowers it. All this is at 0 K, for perfectly ordered crystals, without zero-point energy, spin–orbit coupling or a Hubbard U. VASP gives the energies, forces and stresses, and our own optimiser moves the atoms and the cell, with the stress corrected for the finite cutoff."}, "values": {"volume_Å3_per_atom": 17.03, "density_g_per_cm3": 3.8, "formation_energy_eV_per_atom": -1.159, "band_gap_eV": 3.36, "least_direct_gap_eV": 3.38, "magnetic_order": "none"}, "structure": {"cell": {"a": 10.766, "c": 7.637}, "sites": [["Cs", "3a", 0.0976, 0.2199, 0], ["Cs", "3a", 0.1105, 0.555, 0.3492], ["Cs", "3a", 0.4461, 0.231, 0.3714], ["N", "3a", 0.0967, 0.8975, 0.136], ["N", "3a", 0.1352, 0.5976, 0.8235], ["N", "3a", 0.4665, 0.2256, 0.9036], ["O", "3a", 0.0117, 0.2359, 0.43], ["O", "3a", 0.0679, 0.816, 0.2664], ["O", "3a", 0.0739, 0.4655, 0.7944], ["O", "3a", 0.1021, 0.6477, 0.9539], ["O", "3a", 0.1119, 0.1065, 0.3754], ["O", "3a", 0.2331, 0.6844, 0.7201], ["O", "3a", 0.4193, 0.3081, 0.9431], ["O", "3a", 0.4229, 0.1468, 0.77], ["O", "3a", 0.5608, 0.222, 0.0007]], "relaxed_in": "vdW-DF3-opt2", "starting_structure": "a calculated one from the Materials Project", "before_relaxation": {"space_group": "P3_1", "cell": {"a": 10.846, "c": 7.681}, "sites": [["Cs", "3a", 0.099, 0.2217, 0], ["Cs", "3a", 0.1089, 0.5537, 0.3512], ["Cs", "3a", 0.4451, 0.2305, 0.3765], ["N", "3a", 0.0977, 0.8997, 0.1348], ["N", "3a", 0.136, 0.5983, 0.8257], ["N", "3a", 0.4677, 0.2278, 0.9083], ["O", "3a", 0.0091, 0.2324, 0.4275], ["O", "3a", 0.0718, 0.8179, 0.2624], ["O", "3a", 0.0745, 0.4668, 0.8003], ["O", "3a", 0.103, 0.6503, 0.9523], ["O", "3a", 0.1097, 0.1049, 0.3781], ["O", "3a", 0.2337, 0.6821, 0.7225], ["O", "3a", 0.4222, 0.3107, 0.9466], ["O", "3a", 0.4229, 0.1486, 0.7768], ["O", "3a", 0.561, 0.224, 0.0044]]}}, "notes_on_the_results": {"notes": ["Relaxed CsNO₃: space group P3_1, 45 atoms in the primitive cell, 17.03 Å³ per atom, 3.80 g/cm³", "Neighbours: Cs1 and Cs3 have 12 O at 3.08 to 3.55 Å [more O from 4.12 Å]. Cs2 has 11 O at 3.11 to 3.50 Å [1 more O at 3.71 Å]. N1, N2 and N3 have 3 O at 1.25 to 1.27 Å. O1, O2, O4, O5, O6, O7, O8 and O9 have 1 N at 1.26 to 1.27 Å and 4 Cs at 3.08 to 3.55 Å. O3 has 1 N at 1.25 Å and 3 Cs (1 at 3.11, 1 at 3.19 and 1 at 3.50 Å). The shortest Cs–N distance is 3.56 Å.", "Formation energy: −1.159 eV per atom, from bcc Cs (space group Im-3m), N₂ molecules and O₂ molecules.", "Magnetism: no moments survive from a start with parallel spins.", "Band gap (vdW-DF3-opt2): 3.36 eV, indirect, from Γ to L. The least direct gap is 3.38 eV, at L."]}, "run_times": {"this_calculation": ["The learned potential PET-MAD, first guess at the structure, which DFT may not use (45 atoms): 22 s on 4 vCPUs (Intel Xeon).", "VASP, vdW-DF3-opt2 single point, 2 runs (45 atoms): 3.7 min (9 k-points, spin-polarised, light settings) and 5.0 min (36 k-points) on 32 vCPUs (Intel Xeon).", "The learned potential PET-OMat, finite-difference Hessian to precondition DFT's relaxation (45 atoms): 17 s on 4 vCPUs (AMD EPYC).", "VASP, vdW-DF3-opt2 relaxation (45 atoms, 9 k-points, 4 steps): 7.8 min on 32 vCPUs (AMD EPYC).", "VASP, vdW-DF3-opt2 single point with band energies (45 atoms, 12 k-points, bands at 29 k-points): 7.8 min on 32 vCPUs (AMD EPYC).", "Together these used 13 vCPU-hours."]}}